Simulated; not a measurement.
{"material": "amorphous SiO₂/largely crystalline HfO₂ with an oxide layer of 50% Nb and 50% Sn", "family": "dipole layers between amorphous silica and largely crystalline hafnia", "design": {"dopant": "Sn", "codopant": "Nb", "share": 50}, "added_cations_1e14_per_cm2": {"Nb": 3.63, "Sn": 3.63}, "method": "Learned potentials made this structure. NEP89 quenched the two films, and PET-MAD relaxed them, and then, with every mass set to 25 u, melted the middle of the stack at 5000 K, held it at 3200 K for 4.5 ps, cooled it to 1400 K in 9 ps and then to 100 K, and relaxed it. r²SCAN at 500 eV (PAW, Γ point, dipole correction) then relaxed it for up to 12 steps, towards 0.12 eV/Å. Atoms tagged 0 stayed where the potentials put them, and those tagged 2 moved as one body. The undoped stacks' and crystalline oxides' values were calculated beforehand in the DFT code, with the same PAW files. A threshold shift is the vacuum step of a blank, which is the same stack with a layer of HfO₂, less this stack's.", "check_against_measurements": "This method missed its check: for six elements, differences between mean shifts were 0.32 V off, where 0.25 was allowed and predicting no change gives 0.44. That supports a large change's direction, and not its size. The other quantities are unchecked. No measured shift was compared for Nb. No measured shift was compared for Sn.", "limits": "There is no silicon channel, gate metal or fixed charge, and the layer was put at the interface by hand. The potentials have no explicit long-range electrostatics. PET-MAD's energies favour large dipoles more than r²SCAN's do, so it probably exaggerates differences between layers. The slab's free faces can set its gap. The melt's height is fixed by an assumed volume for each oxide, which the added thickness mostly repeats.", "note": "This is one small glass. Its step scatters from glass to glass by 0.6 to 1.2 V, depending on the layer, so only the mean of many is a prediction. A state's shares are as the DFT code divides it among the atoms, and another division would give other shares.", "zero_of_the_shifts": "The blank only adds HfO₂ to HfO₂, which should shift nothing, yet its vacuum step lies 0.26 ± 0.05 V from that of the stack with no layer, for an unknown cause. So the zero of these shifts is unsure by about that much, and those from the blank were mostly more negative than the measured ones. This layer's mean shift is negative from the blank and positive from the stack with no layer, so the calculation doesn't show which way it moves a threshold.", "threshold_shift_of_all_cells_V": {"mean": -0.095, "standard_error": 0.073, "cells": 119, "mean_from_the_stack_with_no_layer": 0.182}, "r2SCAN": {"vacuum_step_hafnia_less_silica_eV": -1.518, "slab_gap_eV": 2.908, "highest_filled_state_shares": {"O": 0.94, "Si": 0.0, "Hf": 0.05, "Nb": 0.0, "Sn": 0.01}, "lowest_empty_state_shares": {"O": 0.31, "Si": 0.01, "Hf": 0.02, "Nb": 0.64, "Sn": 0.02}, "threshold_shift_V": 0.491, "largest_force_left_eV_per_angstrom": 0.265, "dopants": {"Nb": {"effective_coordination_number": 4.64, "oxygen_bond_angstrom": 1.909, "share_of_its_oxygens_on_Si": 0.28, "share_of_its_oxygens_on_Hf": 0.56}, "Sn": {"effective_coordination_number": 5.33, "oxygen_bond_angstrom": 2.051, "share_of_its_oxygens_on_Si": 0.11, "share_of_its_oxygens_on_Hf": 0.84}}, "Si_O_Si_bridges": 44, "oxygens_on_one_Si": 8, "O_O_bonds": 0}, "structure_from_the_learned_potentials": {"cell_angstrom": [10.5, 10.5, 30.0], "elements": "O Si O Si O O O O O O Si O Si O O O O Si O Si O O O Si O O Si O O O O Si Si Si O O Si O Si O O O O O O O Si Si Si O Si O Si Si O Si O O O O Si O Si Si O O O O O O Si O O Hf O O O O O O O Hf O O Hf O O Hf Hf Hf Hf O O O O O Hf O O O O O Hf O Hf Hf Hf O Hf O Hf Hf O O O Hf O Hf Hf O O O O Hf O O O O O O Hf O O Hf O O Hf O O Hf Hf O O O O Nb O O O Sn O O O O O O O O O Nb Nb O O O Nb O Sn O Sn Sn", "tags": "10001100010110110101101110011001111100011100111000100111100001000000010011211212221112221112221121211221212112211211211221221222211222112112221111111111111111111111111111", "positions_angstrom": [[1.816, 3.511, 10.321], [8.499, 0.38, 6.684], [6.005, 5.307, 8.276], [9.253, 5.872, 7.219], [4.309, 4.089, 9.84], [6.925, 3.643, 10.187], [2.183, 1.842, 8.465], [8.112, 10.235, 8.127], [0.698, 2.908, 6.544], [6.574, 8.968, 9.774], [9.8, 2.844, 7.392], [0.07, 6.153, 10.793], [0.943, 2.277, 9.667], [5.594, 0.103, 7.658], [4.587, 6.107, 14.062], [5.641, 0.783, 12.734], [1.512, 9.627, 8.133], [7.558, 8.671, 11.063], [10.091, 1.973, 8.728], [9.258, 6.792, 10.075], [6.14, 5.066, 12.172], [7.318, 10.379, 5.672], [6.513, 0.988, 10.073], [4.711, 5.798, 12.491], [7.749, 10.046, 11.851], [7.854, 5.862, 6.387], [1.434, 7.113, 6.37], [8.009, 1.942, 12.211], [2.744, 8.414, 10.104], [1.994, 0.681, 6.104], [9.397, 4.352, 7.758], [0.463, 6.392, 12.385], [9.467, 2.66, 12.175], [3.283, 3.692, 10.999], [0.845, 5.112, 13.339], [3.458, 9.33, 12.533], [5.011, 2.874, 6.469], [5.503, 6.865, 6.169], [4.252, 7.87, 6.177], [7.908, 6.014, 10.489], [1.772, 7.349, 12.337], [0.051, 2.022, 11.102], [9.069, 6.907, 8.483], [4.816, 9.271, 5.461], [9.059, 8.306, 10.573], [3.421, 4.883, 12.081], [7.463, 4.707, 11.292], [2.5, 8.381, 8.525], [2.096, 2.129, 6.86], [8.59, 2.023, 6.662], [3.073, 8.04, 11.644], [5.71, 4.23, 5.888], [5.738, 3.947, 9.152], [8.19, 7.468, 13.628], [9.647, 6.992, 13.092], [6.922, 0.887, 11.669], [10.223, 2.699, 13.639], [1.685, 7.072, 7.989], [0.053, 6.23, 6.251], [9.991, 10.393, 6.378], [1.025, 9.971, 6.603], [0.826, 4.745, 16.256], [6.66, 10.376, 8.84], [6.28, 5.552, 6.675], [3.852, 8.416, 7.644], [5.303, 1.534, 5.587], [3.381, 3.003, 6.435], [5.571, 2.79, 8.014], [1.128, 8.597, 5.775], [8.87, 4.18, 11.93], [5.718, 0.02, 6.035], [2.946, 6.941, 5.684], [7.523, 6.484, 14.704], [8.054, 9.54, 19.315], [6.407, 9.32, 22.719], [9.543, 0.621, 18.89], [9.898, 8.481, 18.946], [6.404, 4.074, 22.721], [6.79, 5.719, 18.762], [8.157, 3.748, 24.531], [8.156, 8.999, 24.532], [4.654, 5.188, 23.014], [8.464, 8.912, 14.297], [1.094, 0.307, 20.75], [10.135, 1.86, 20.486], [9.905, 9.322, 22.716], [1.163, 1.305, 24.479], [8.155, 10.436, 23.006], [6.259, 2.654, 16.474], [4.855, 4.952, 18.313], [10.114, 1.565, 17.208], [9.908, 1.347, 22.525], [4.657, 1.305, 24.478], [2.903, 4.075, 22.721], [8.248, 2.806, 20.281], [1.035, 8.063, 20.85], [4.657, 10.435, 23.007], [4.674, 0.346, 20.856], [1.154, 3.745, 24.539], [8.234, 7.994, 20.666], [7.167, 7.695, 12.333], [6.406, 6.598, 22.529], [2.905, 7.851, 24.111], [8.192, 5.478, 20.902], [2.905, 2.598, 24.106], [5.701, 6.502, 15.6], [9.906, 2.601, 24.107], [5.835, 8.622, 14.995], [3.071, 2.045, 20.579], [1.151, 8.998, 24.533], [1.156, 5.186, 23.014], [9.931, 6.812, 20.358], [4.138, 9.96, 17.01], [2.908, 1.352, 22.519], [8.029, 0.27, 20.941], [2.592, 6.846, 20.382], [4.651, 3.746, 24.535], [6.589, 6.809, 20.441], [4.655, 9.878, 18.921], [9.909, 4.07, 22.72], [8.148, 1.308, 24.476], [1.126, 5.51, 20.895], [1.162, 6.558, 24.483], [1.154, 10.438, 23.006], [3.031, 8.694, 19.435], [2.91, 6.601, 22.527], [2.904, 9.326, 22.724], [9.905, 6.597, 22.529], [8.157, 6.557, 24.484], [6.449, 0.523, 18.819], [6.367, 1.772, 20.394], [6.404, 1.348, 22.52], [4.657, 8.995, 24.532], [6.406, 7.849, 24.111], [5.948, 4.657, 16.434], [2.807, 3.445, 14.257], [9.906, 7.854, 24.108], [4.57, 6.014, 20.295], [6.168, 3.206, 18.55], [6.404, 2.6, 24.104], [8.158, 5.187, 23.011], [4.656, 6.555, 24.488], [4.278, 2.457, 16.46], [5.805, 3.086, 14.306], [9.731, 5.41, 18.748], [7.687, 9.884, 15.715], [3.299, 1.137, 18.832], [1.257, 2.148, 15.996], [8.386, 2.915, 17.15], [4.786, 9.78, 13.889], [4.429, 7.135, 11.626], [4.762, 3.022, 20.75], [4.572, 6.581, 17.272], [9.151, 0.497, 15.871], [3.605, 0.742, 14.549], [1.283, 2.85, 20.882], [6.455, 0.792, 15.561], [1.562, 6.509, 18.608], [1.208, 0.083, 17.531], [4.292, 2.349, 13.737], [1.033, 3.708, 14.637], [3.752, 2.402, 11.871], [0.208, 3.018, 18.599], [2.891, 4.196, 18.532], [1.108, 4.747, 18.152], [6.069, 8.517, 19.507], [8.117, 4.173, 18.812], [7.65, 9.016, 17.305], [1.116, 9.459, 19.26], [2.925, 1.023, 16.804]]}, "structure_after_r2SCAN": {"cell_angstrom": [10.5, 10.5, 30.0], "elements": "O Si O Si O O O O O O Si O Si O O O O Si O Si O O O Si O O Si O O O O Si Si Si O O Si O Si O O O O O O O Si Si Si O Si O Si Si O Si O O O O Si O Si Si O O O O O O Si O O Hf O O O O O O O Hf O O Hf O O Hf Hf Hf Hf O O O O O Hf O O O O O Hf O Hf Hf Hf O Hf O Hf Hf O O O Hf O Hf Hf O O O O Hf O O O O O O Hf O O Hf O O Hf O O Hf Hf O O O O Nb O O O Sn O O O O O O O O O Nb Nb O O O Nb O Sn O Sn Sn", "tags": "10001100010110110101101110011001111100011100111000100111100001000000010011211212221112221112221121211221212112211211211221221222211222112112221111111111111111111111111111", "positions_angstrom": [[1.724, 3.652, 10.162], [8.499, 0.38, 6.684], [6.005, 5.307, 8.276], [9.253, 5.872, 7.219], [4.268, 4.141, 9.717], [6.924, 3.589, 10.154], [2.183, 1.842, 8.465], [8.112, 10.235, 8.127], [0.698, 2.908, 6.544], [6.539, 8.957, 9.759], [9.8, 2.844, 7.392], [0.169, 6.317, 10.594], [0.956, 2.295, 9.624], [5.594, 0.103, 7.658], [4.594, 6.163, 13.896], [5.457, 0.928, 12.55], [1.512, 9.627, 8.133], [7.433, 8.616, 11.102], [10.091, 1.973, 8.728], [9.252, 6.868, 10.051], [6.136, 5.055, 12.042], [7.318, 10.379, 5.672], [6.563, 0.974, 10.05], [4.744, 5.856, 12.328], [7.371, 9.908, 12.044], [7.854, 5.862, 6.387], [1.434, 7.113, 6.37], [8.101, 1.743, 12.143], [2.779, 8.517, 10.103], [1.994, 0.681, 6.104], [9.397, 4.352, 7.758], [0.576, 6.438, 12.167], [9.494, 2.567, 12.092], [3.193, 3.81, 10.842], [0.975, 5.02, 12.852], [3.624, 9.249, 12.678], [5.011, 2.874, 6.469], [5.503, 6.865, 6.169], [4.252, 7.87, 6.177], [7.994, 5.952, 10.446], [1.839, 7.433, 12.285], [0.152, 1.972, 11.074], [9.069, 6.907, 8.483], [4.816, 9.271, 5.461], [8.962, 8.357, 10.601], [3.429, 4.991, 11.906], [7.49, 4.665, 11.226], [2.5, 8.381, 8.525], [2.096, 2.129, 6.86], [8.59, 2.023, 6.662], [3.18, 8.123, 11.634], [5.71, 4.23, 5.888], [5.738, 3.947, 9.152], [8.278, 7.25, 13.526], [9.717, 6.77, 12.963], [6.828, 0.864, 11.663], [10.241, 2.685, 13.546], [1.685, 7.072, 7.989], [0.053, 6.23, 6.251], [9.991, 10.393, 6.378], [1.025, 9.971, 6.603], [0.874, 4.951, 15.811], [6.66, 10.376, 8.84], [6.28, 5.552, 6.675], [3.852, 8.416, 7.644], [5.303, 1.534, 5.587], [3.381, 3.003, 6.435], [5.571, 2.79, 8.014], [1.128, 8.597, 5.775], [8.861, 4.063, 11.846], [5.718, 0.02, 6.035], [2.946, 6.941, 5.684], [7.606, 6.317, 14.64], [8.061, 9.754, 18.74], [6.384, 9.668, 22.08], [9.491, 0.814, 18.294], [9.897, 8.703, 18.396], [6.382, 4.421, 22.082], [6.772, 5.838, 18.17], [8.135, 4.095, 23.892], [8.134, 9.346, 23.893], [4.632, 5.535, 22.375], [8.707, 8.693, 14.143], [1.097, 0.586, 20.111], [10.096, 2.121, 19.854], [9.883, 9.669, 22.077], [1.141, 1.653, 23.84], [8.133, 10.784, 22.367], [6.316, 2.606, 15.979], [4.818, 4.808, 17.986], [9.996, 1.743, 16.61], [9.886, 1.694, 21.886], [4.635, 1.653, 23.839], [2.88, 4.422, 22.082], [8.248, 3.08, 19.725], [1.067, 8.3, 20.218], [4.634, 10.783, 22.368], [4.694, 0.617, 20.177], [1.131, 4.093, 23.9], [8.176, 8.242, 20.071], [7.213, 7.501, 12.291], [6.383, 6.945, 21.89], [2.883, 8.199, 23.472], [8.192, 5.763, 20.28], [2.882, 2.946, 23.467], [5.713, 6.478, 15.435], [9.884, 2.948, 23.468], [5.987, 8.531, 14.766], [2.981, 2.326, 19.875], [1.129, 9.346, 23.894], [1.133, 5.533, 22.374], [9.899, 7.088, 19.772], [4.011, 9.953, 16.285], [2.886, 1.699, 21.88], [7.964, 0.563, 20.3], [2.645, 7.084, 19.752], [4.629, 4.093, 23.896], [6.547, 7.012, 19.808], [4.657, 10.084, 18.311], [9.886, 4.418, 22.081], [8.126, 1.656, 23.837], [1.119, 5.788, 20.231], [1.139, 6.905, 23.844], [1.132, 10.785, 22.367], [3.056, 8.912, 18.829], [2.888, 6.949, 21.888], [2.882, 9.673, 22.085], [9.883, 6.945, 21.89], [8.135, 6.905, 23.845], [6.426, 0.719, 18.096], [6.367, 1.991, 19.736], [6.381, 1.695, 21.881], [4.634, 9.342, 23.893], [6.384, 8.197, 23.472], [5.77, 4.568, 16.083], [2.904, 3.57, 14.054], [9.884, 8.201, 23.469], [4.582, 6.135, 19.919], [6.297, 3.273, 18.054], [6.381, 2.948, 23.465], [8.135, 5.535, 22.372], [4.633, 6.902, 23.849], [4.343, 2.367, 15.997], [5.901, 3.108, 13.968], [9.746, 5.673, 18.171], [7.675, 9.802, 15.225], [3.192, 1.199, 18.211], [1.234, 2.324, 15.668], [8.372, 3.151, 16.539], [4.653, 9.883, 14.244], [4.503, 7.186, 11.449], [4.705, 3.31, 19.924], [4.478, 6.515, 17.044], [8.834, 0.763, 15.349], [3.273, 0.871, 14.18], [1.229, 3.13, 20.259], [6.197, 0.608, 15.047], [1.69, 6.674, 17.95], [1.096, 0.149, 16.904], [4.323, 2.369, 13.462], [1.117, 3.829, 14.284], [3.596, 2.486, 11.677], [0.033, 3.215, 18.028], [2.8, 4.143, 18.153], [1.104, 4.948, 17.695], [5.997, 8.73, 18.924], [8.177, 4.384, 18.2], [7.717, 9.043, 16.847], [1.125, 9.681, 18.677], [2.783, 1.119, 16.223]]}, "run_times": ["melt and quench of 2 cells with the learned potential PET-MAD, 64 runs (170 atoms): 2,131 to 8,545 s each on 4 vCPUs (AMD EPYC, Intel Xeon).", "r²SCAN relaxation, 128 runs (170 atoms): 104 to 881 s each on 16 vCPUs (AMD EPYC, Intel Xeon).", "HSE06 single point, 3 runs (170 atoms): 659 to 1,040 s each on 16 vCPUs (AMD EPYC, Intel Xeon)."]}